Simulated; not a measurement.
{"material": "amorphous SiO₂/largely crystalline HfO₂ with an oxide layer of 75% Mg and 25% Ga", "family": "dipole layers between amorphous silica and largely crystalline hafnia", "design": {"dopant": "Ga", "codopant": "Mg", "share": 75}, "added_cations_1e14_per_cm2": {"Ga": 1.81, "Mg": 5.44}, "method": "Learned potentials made this structure. NEP89 quenched the two films, and PET-MAD relaxed them, and then, with every mass set to 25 u, melted the middle of the stack at 5000 K, held it at 3200 K for 4.5 ps, cooled it to 1400 K in 9 ps and then to 100 K, and relaxed it. r²SCAN at 500 eV (PAW, Γ point, dipole correction) then relaxed it for up to 12 steps, towards 0.12 eV/Å. Atoms tagged 0 stayed where the potentials put them, and those tagged 2 moved as one body. The undoped stacks' and crystalline oxides' values were calculated beforehand in the DFT code, with the same PAW files. A threshold shift is the vacuum step of a blank, which is the same stack with a layer of HfO₂, less this stack's.", "check_against_measurements": "This method missed its check: for six elements, differences between mean shifts were 0.32 V off, where 0.25 was allowed and predicting no change gives 0.44. That supports a large change's direction, and not its size. The other quantities are unchecked. No measured shift was compared for Ga.", "limits": "There is no silicon channel, gate metal or fixed charge, and the layer was put at the interface by hand. The potentials have no explicit long-range electrostatics. PET-MAD's energies favour large dipoles more than r²SCAN's do, so it probably exaggerates differences between layers. The slab's free faces can set its gap. The melt's height is fixed by an assumed volume for each oxide, which the added thickness mostly repeats.", "note": "This is one small glass. Its step scatters from glass to glass by 0.6 to 1.2 V, depending on the layer, so only the mean of many is a prediction. A state's shares are as the DFT code divides it among the atoms, and another division would give other shares.", "zero_of_the_shifts": "The blank only adds HfO₂ to HfO₂, which should shift nothing, yet its vacuum step lies 0.26 ± 0.05 V from that of the stack with no layer, for an unknown cause. So the zero of these shifts is unsure by about that much, and those from the blank were mostly more negative than the measured ones. This layer's mean shift is negative from the blank and positive from the stack with no layer, so the calculation doesn't show which way it moves a threshold.", "threshold_shift_of_all_cells_V": {"mean": -0.257, "standard_error": 0.077, "cells": 128, "mean_from_the_stack_with_no_layer": 0.007}, "r2SCAN": {"vacuum_step_hafnia_less_silica_eV": -1.036, "slab_gap_eV": 3.733, "highest_filled_state_shares": {"Si": 0.04, "O": 0.94, "Hf": 0.0, "Mg": 0.01, "Ga": 0.0}, "lowest_empty_state_shares": {"Si": 0.0, "O": 0.4, "Hf": 0.6, "Mg": 0.0, "Ga": 0.0}, "threshold_shift_V": -0.204, "largest_force_left_eV_per_angstrom": 0.105, "dopants": {"Ga": {"effective_coordination_number": 5.29, "oxygen_bond_angstrom": 1.965, "share_of_its_oxygens_on_Si": 0.64, "share_of_its_oxygens_on_Hf": 0.55}, "Mg": {"effective_coordination_number": 3.55, "oxygen_bond_angstrom": 1.969, "share_of_its_oxygens_on_Si": 0.89, "share_of_its_oxygens_on_Hf": 0.17}}, "Si_O_Si_bridges": 39, "oxygens_on_one_Si": 18, "O_O_bonds": 0}, "structure_from_the_learned_potentials": {"cell_angstrom": [10.5, 10.5, 28.0], "elements": "Si Si O O O O Si Si O Si Si Si O O Si O O O O O Si Si Si O Si Si O O Si Si O Si O O O O O Si Si O O O O O O O O O O O Si O Si O O O Si O O O Si O O O O O O O O Si Si O O O O O Hf Hf Hf O O O Hf O O O O O Hf O Hf O Hf O O O O Hf O O Hf O Hf Hf Hf O O Hf Hf O Hf O O O O O Hf O O O O O Hf Hf Hf O Hf O Hf O O O O O O Hf O O O O O Hf O Hf O Mg O Mg Ga O Mg O Mg O Ga O Mg O O Mg O", "tags": "11101110100010000010101010011111000100001110011001001010010111100110010111211111121212222121212112221222111211222212111221212112221111222222112111111111111111111", "positions_angstrom": [[0.854, 8.105, 12.722], [8.173, 1.015, 9.147], [1.635, 5.63, 9.436], [2.651, 1.291, 7.15], [0.729, 8.119, 17.117], [0.25, 9.326, 11.757], [3.915, 8.812, 12.532], [8.625, 1.405, 6.041], [7.24, 6.535, 12.617], [2.862, 2.906, 7.081], [1.826, 6.92, 8.434], [10.411, 3.842, 5.991], [4.392, 9.692, 13.74], [6.499, 3.457, 7.314], [7.624, 4.631, 7.358], [4.256, 3.054, 6.159], [7.015, 5.874, 6.534], [8.949, 10.359, 5.618], [7.487, 9.175, 12.504], [7.37, 8.236, 5.493], [0.27, 0.204, 10.867], [3.783, 0.12, 7.188], [2.714, 4.412, 9.872], [3.461, 9.398, 6.157], [6.806, 7.953, 11.801], [7.291, 8.768, 8.699], [8.755, 1.414, 7.684], [7.641, 4.109, 13.65], [7.795, 5.717, 13.94], [7.663, 3.946, 10.251], [0.524, 1.445, 11.899], [3.685, 2.984, 14.136], [2.096, 7.242, 5.288], [6.136, 8.044, 7.809], [7.091, 1.838, 5.555], [2.929, 2.553, 12.73], [9.135, 4.276, 6.904], [0.604, 6.722, 5.775], [6.324, 7.329, 6.345], [3.176, 3.6, 8.539], [0.002, 8.539, 14.101], [1.505, 0.207, 9.836], [7.59, 2.338, 9.818], [7.843, 4.937, 8.922], [9.776, 2.42, 5.409], [7.218, 7.988, 10.171], [1.806, 8.23, 9.386], [1.421, 3.504, 6.574], [3.222, 7.095, 7.61], [9.073, 4.052, 11.095], [3.409, 7.758, 6.132], [8.639, 8.682, 7.74], [8.388, 1.109, 15.359], [4.869, 7.239, 5.624], [3.478, 9.564, 11.144], [10.0, 7.893, 5.51], [8.78, 8.806, 6.091], [2.467, 8.091, 12.913], [7.026, 10.352, 8.947], [6.385, 4.272, 11.072], [1.449, 2.766, 12.135], [7.356, 2.348, 15.54], [1.55, 3.525, 10.676], [5.224, 0.85, 6.963], [3.758, 9.966, 8.649], [0.481, 3.727, 13.01], [3.715, 5.045, 10.862], [0.204, 5.249, 5.154], [0.657, 6.54, 7.392], [2.674, 9.581, 9.765], [5.748, 2.313, 6.442], [9.367, 0.411, 10.106], [3.357, 4.441, 17.128], [6.126, 2.516, 19.188], [7.892, 2.498, 22.84], [4.984, 2.122, 14.616], [7.376, 5.955, 17.333], [4.713, 4.257, 18.663], [4.743, 7.708, 18.73], [3.651, 6.004, 19.012], [3.632, 9.494, 19.091], [2.642, 6.002, 22.834], [10.006, 7.804, 18.718], [10.333, 2.5, 22.783], [1.197, 0.78, 17.245], [7.894, 5.996, 22.835], [2.635, 9.501, 22.838], [10.287, 7.753, 20.826], [9.038, 7.749, 22.413], [0.911, 6.106, 19.053], [6.451, 9.497, 21.313], [0.943, 2.51, 19.161], [9.039, 0.746, 22.415], [8.868, 6.116, 18.868], [7.564, 4.244, 21.024], [3.305, 7.751, 17.198], [9.12, 1.223, 13.932], [3.785, 0.749, 22.413], [5.037, 0.748, 20.828], [7.567, 0.745, 21.027], [2.162, 2.666, 17.217], [5.038, 7.747, 20.826], [3.785, 7.75, 22.41], [3.788, 4.25, 22.415], [10.216, 0.854, 18.673], [8.918, 9.579, 18.636], [6.827, 5.77, 15.266], [1.202, 6.002, 21.307], [7.392, 9.364, 17.352], [6.179, 5.895, 19.04], [6.452, 5.996, 21.312], [7.566, 7.749, 21.025], [5.037, 4.248, 20.83], [10.289, 0.749, 20.827], [0.921, 9.544, 19.201], [10.334, 6.001, 22.78], [2.144, 6.017, 17.361], [6.376, 0.679, 17.306], [3.672, 2.392, 18.588], [2.315, 7.753, 21.019], [2.317, 0.752, 21.022], [6.19, 9.449, 19.153], [6.451, 2.495, 21.313], [7.459, 2.561, 17.632], [1.199, 9.502, 21.308], [8.917, 2.477, 19.05], [4.849, 0.667, 18.676], [10.33, 9.502, 22.782], [1.202, 2.501, 21.31], [2.64, 2.501, 22.839], [8.741, 7.608, 16.797], [9.29, 6.092, 14.42], [6.18, 7.762, 17.232], [8.559, 4.266, 17.248], [5.076, 9.497, 22.781], [9.039, 4.246, 22.41], [5.082, 2.497, 22.787], [5.084, 6.001, 22.786], [7.887, 9.498, 22.846], [2.316, 4.251, 21.024], [6.03, 4.084, 17.038], [9.993, 4.286, 18.732], [10.288, 4.247, 20.825], [2.286, 9.515, 17.586], [1.242, 6.22, 15.511], [0.154, 5.155, 10.942], [0.833, 4.194, 17.258], [8.911, 9.712, 13.567], [6.155, 3.753, 14.932], [2.523, 2.8, 15.244], [4.84, 0.285, 15.197], [0.477, 6.596, 12.26], [9.075, 2.966, 12.833], [5.136, 7.756, 12.017], [10.252, 7.388, 15.578], [7.822, 10.054, 15.38], [0.576, 5.39, 13.924], [9.073, 1.224, 16.86], [3.786, 0.23, 16.867], [5.14, 5.237, 12.067], [4.556, 4.393, 13.91]]}, "structure_after_r2SCAN": {"cell_angstrom": [10.5, 10.5, 28.0], "elements": "Si Si O O O O Si Si O Si Si Si O O Si O O O O O Si Si Si O Si Si O O Si Si O Si O O O O O Si Si O O O O O O O O O O O Si O Si O O O Si O O O Si O O O O O O O O Si Si O O O O O Hf Hf Hf O O O Hf O O O O O Hf O Hf O Hf O O O O Hf O O Hf O Hf Hf Hf O O Hf Hf O Hf O O O O O Hf O O O O O Hf Hf Hf O Hf O Hf O O O O O O Hf O O O O O Hf O Hf O Mg O Mg Ga O Mg O Mg O Ga O Mg O O Mg O", "tags": "11101110100010000010101010011111000100001110011001001010010111100110010111211111121212222121212112221222111211222212111221212112221111222222112111111111111111111", "positions_angstrom": [[0.832, 8.114, 12.576], [8.141, 1.038, 9.138], [1.613, 5.621, 9.399], [2.651, 1.291, 7.15], [0.679, 8.28, 16.868], [0.242, 9.301, 11.573], [3.876, 8.851, 12.477], [8.625, 1.405, 6.041], [7.255, 6.629, 12.5], [2.862, 2.906, 7.081], [1.826, 6.92, 8.434], [10.411, 3.842, 5.991], [4.372, 9.718, 13.683], [6.499, 3.457, 7.314], [7.624, 4.631, 7.358], [4.256, 3.054, 6.159], [7.015, 5.874, 6.534], [8.949, 10.359, 5.618], [7.391, 9.3, 12.385], [7.37, 8.236, 5.493], [0.277, 0.218, 10.764], [3.783, 0.12, 7.188], [2.68, 4.412, 9.851], [3.461, 9.398, 6.157], [6.764, 8.026, 11.731], [7.291, 8.768, 8.699], [8.755, 1.414, 7.684], [7.6, 4.215, 13.536], [7.788, 5.813, 13.817], [7.613, 3.95, 10.23], [0.622, 1.384, 11.84], [3.671, 3.095, 13.958], [2.096, 7.242, 5.288], [6.136, 8.044, 7.809], [7.091, 1.838, 5.555], [2.954, 2.617, 12.558], [9.135, 4.276, 6.904], [0.604, 6.722, 5.775], [6.324, 7.329, 6.345], [3.176, 3.6, 8.539], [-0.053, 8.606, 13.906], [1.463, 0.215, 9.68], [7.519, 2.35, 9.789], [7.843, 4.937, 8.922], [9.776, 2.42, 5.409], [7.228, 7.979, 10.134], [1.814, 8.218, 9.393], [1.421, 3.504, 6.574], [3.222, 7.095, 7.61], [9.036, 4.044, 11.046], [3.409, 7.758, 6.132], [8.639, 8.682, 7.74], [8.36, 1.18, 15.147], [4.869, 7.239, 5.624], [3.41, 9.652, 11.128], [10.0, 7.893, 5.51], [8.78, 8.806, 6.091], [2.436, 8.111, 12.835], [7.026, 10.352, 8.947], [6.34, 4.306, 11.042], [1.434, 2.765, 12.054], [7.348, 2.426, 15.306], [1.487, 3.522, 10.593], [5.224, 0.85, 6.963], [3.758, 9.966, 8.649], [0.458, 3.712, 12.931], [3.651, 5.075, 10.845], [0.204, 5.249, 5.154], [0.657, 6.54, 7.392], [2.644, 9.6, 9.73], [5.748, 2.313, 6.442], [9.34, 0.476, 10.102], [3.327, 4.554, 16.899], [6.094, 2.648, 18.933], [7.849, 2.642, 22.586], [4.958, 2.227, 14.435], [7.355, 6.102, 17.113], [4.686, 4.38, 18.417], [4.695, 7.849, 18.481], [3.625, 6.138, 18.762], [3.59, 9.635, 18.85], [2.599, 6.146, 22.579], [9.978, 7.937, 18.48], [10.291, 2.645, 22.528], [1.149, 0.913, 17.002], [7.851, 6.14, 22.581], [2.592, 9.646, 22.583], [10.244, 7.897, 20.572], [8.995, 7.894, 22.158], [0.882, 6.253, 18.804], [6.408, 9.642, 21.058], [0.904, 2.654, 18.905], [8.996, 0.891, 22.16], [8.841, 6.25, 18.634], [7.522, 4.388, 20.769], [3.265, 7.892, 16.962], [9.117, 1.28, 13.737], [3.743, 0.893, 22.158], [4.995, 0.892, 20.574], [7.524, 0.889, 20.772], [2.122, 2.79, 17.007], [4.995, 7.891, 20.572], [3.743, 7.895, 22.155], [3.745, 4.394, 22.16], [10.18, 0.974, 18.433], [8.882, 9.708, 18.415], [6.794, 5.954, 15.094], [1.159, 6.147, 21.052], [7.36, 9.49, 17.135], [6.144, 6.008, 18.789], [6.409, 6.141, 21.057], [7.523, 7.893, 20.77], [4.995, 4.392, 20.575], [10.246, 0.893, 20.573], [0.892, 9.677, 18.953], [10.292, 6.146, 22.526], [2.136, 6.136, 17.138], [6.311, 0.794, 17.032], [3.629, 2.526, 18.375], [2.273, 7.897, 20.764], [2.274, 0.896, 20.767], [6.15, 9.601, 18.908], [6.408, 2.639, 21.058], [7.434, 2.674, 17.392], [1.156, 9.646, 21.053], [8.885, 2.598, 18.805], [4.802, 0.805, 18.432], [10.287, 9.646, 22.528], [1.16, 2.645, 21.055], [2.598, 2.646, 22.584], [8.706, 7.736, 16.582], [9.3, 6.125, 14.293], [6.143, 7.904, 17.011], [8.508, 4.389, 17.02], [5.034, 9.642, 22.526], [8.996, 4.39, 22.156], [5.04, 2.642, 22.532], [5.041, 6.146, 22.532], [7.844, 9.642, 22.591], [2.274, 4.395, 20.769], [5.987, 4.165, 16.768], [9.956, 4.413, 18.481], [10.246, 4.391, 20.57], [2.252, 9.652, 17.342], [1.263, 6.364, 15.296], [0.105, 5.151, 10.837], [0.793, 4.33, 17.005], [8.884, 9.787, 13.374], [6.113, 3.85, 14.764], [2.481, 2.931, 15.031], [4.879, 0.405, 15.048], [0.47, 6.598, 12.134], [9.026, 3.044, 12.771], [5.095, 7.8, 11.934], [10.232, 7.479, 15.384], [7.789, 10.136, 15.162], [0.593, 5.4, 13.804], [9.033, 1.304, 16.645], [3.731, 0.396, 16.647], [5.114, 5.361, 11.974], [4.523, 4.514, 13.771]]}, "run_times": ["melt and quench of 2 cells with the learned potential PET-MAD, 64 runs (161 atoms): 2,047 to 5,762 s each on 4 vCPUs (AMD EPYC, Intel Xeon).", "r²SCAN relaxation, 128 runs (161 atoms): 95 to 1,109 s each on 16 vCPUs (AMD EPYC, Intel Xeon).", "HSE06 single point, 4 runs (161 atoms): 437 to 727 s each on 16 vCPUs (AMD EPYC, Intel Xeon)."]}